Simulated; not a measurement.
{"formula": "Hf3Ir2Au3", "space_group": "P-62m", "property": "optical response and colour of a metal", "method": {"name": "r²SCAN", "program": "dft", "known_error": "In our tests on 21 metals, its reflectance near 633 nm missed the measured one by 4 percentage points in the median, but by 19 to 28 in copper, TiN and AuAl₂, and in an earlier test by 38 in VN."}, "notes": ["The spectrum is that of independent particles, without local fields or spin–orbit coupling. The free electrons' damping isn't calculated, but taken as 0.1 eV. The transitions between bands are smeared by 0.1 eV, and their lifetimes, which would smooth peaks and dips, are left out.", "A reflectance is a flat surface's at normal incidence, and the colour is that of its mirror reflection in daylight. They and ε are means over polarisations. The film is free-standing and has that mean ε, and the sunlight is AM1.5G. The sphere is far smaller than the wavelength, and a value for a range is a mean over photon energy.", "r²SCAN puts the filled d bands of Au too high, so any transitions from them begin too low, in a true metal by some tenths of an eV.", "The lowest plasmon is taken as the first energy at which ε₁ rises through zero with an ε₂ under 2, or under 5 if that zero is sharp. The strongest peak of energy loss can lie far higher. Over 8 eV ε₁ often grazes zero, so the plasmon can be many eV wide, and another zero could have counted. Its energy hasn't been tested against measurement."], "structure": {"cell": {"a": 7.306, "c": 3.161}, "sites": [["Hf", "3f", 0.4087, 0, 0], ["Ir", "2d", "1/3", "2/3", 0.5], ["Au", "3g", 0.7725, 0, 0.5]], "relaxed_in": "r²SCAN", "starting_structure": "a calculated one from the Alexandria database"}, "values": {"unscreened_plasma_energy_of_free_electrons_eV": 3.6, "least_unscreened_plasma_energy_over_polarisations_eV": 3.38, "polarisation_of_plasmon_and_onset": "none, as they are those of the mean ε", "lowest_plasmon_eV": 13.34, "interband_onset_eV": null, "reflectance_percent": {"450 nm": 48, "550 nm": 47, "633 nm": 55, "650 nm": 55}, "permittivity_at_633_nm": {"ε1": -2.3, "ε2": 18}, "interband_ε2": {"0.5 eV": 79, "0.75 eV": 54, "1 eV": 38, "1.25 eV": 36, "1.5 eV": 26, "2 eV": 17, "3 eV": 14, "5 eV": 10}, "plasmonic_quality_−ε1/ε2_at_633_nm": 0.13, "colour_CIELAB": {"L*": 75, "a*": 6, "b*": 1, "C*": 6}, "sunlight_absorbed_by_an_opaque_piece_percent": 42, "daylight_through_a_10_nm_film_percent": 30, "width_of_hyperbolic_range_eV": 0.0, "absorption_of_a_small_sphere_in_water_um2_per_um3": {"400 to 700 nm": 15, "700 to 1350 nm": 5.1}, "mean_interband_ε2_from_800_to_2500_nm": 44}, "ground_state": {"method": "r²SCAN", "program": "dft", "energy_above_hull_meV_per_atom": 19, "magnetic_order": "none"}, "notes_on_the_results": {"notes": ["The free electrons' plasma energy is 3.60 eV (3.7 across c and 3.4 along c). The mean ε₁ first rises through zero at 2.17 eV, but with an ε₂ of 14 that is too damped to count as a plasmon. The lowest zero that is sharp, or has little loss, is the plasmon at 13.34 eV.", "The mean ε₂ of the transitions between bands is already over 1 at 0.3 eV, the lowest energy that is looked at, so no onset is given. A clear window, in which it stays under 1 just above the plasmon, is looked for only where the plasmon lies under 5 eV.", "At 633 nm, by axis, ε is 0.83 + 17i across c and −8.6 + 18i along c. Depending on the polarisation, it reflects 51% across c and 63% along c, a contrast of 12 points.", "The absorption of a small sphere of it in water has no strong, clear peak between 0.5 and 5 eV, but rises to 41 μm² per μm³ by 5 eV. The sphere's plasmon needs ε₁ near −3.5 and a small ε₂.", "From 2.79 eV to 4.14 eV, ε₁ is negative for one polarisation and positive for another, and that is the widest of several such stretches. But to count as hyperbolic it has to be larger in size than ε₂ in both, and no such range is 0.05 eV wide. Within that stretch it comes nearest at 3.26 eV, where ε is 2.2 + 13i across c and −2.6 + 15i along c."]}, "run_times": {"this_property": ["r²SCAN single point with independent-particle optics (8 atoms, 504 k-points, 155 bands, k·p interpolation between the k-points): 2.5 min on 4 vCPUs (Intel Xeon)."]}}